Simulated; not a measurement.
{"formula": "ScGeSbO6", "space_group": "P4_2nm", "property": "second-order optical susceptibility", "method": {"name": "r²SCAN perturbation theory to third order, for the electrons at low frequency with the ions held", "program": "The DFT code, with our own scripts for the figures over directions", "known_error": "In our tests on 17 crystals with gaps over 1.5 eV in r²SCAN, a main entry was typically 15% from the one measured with infrared light and at worst 3 times it, in NaNO₂, and small entries were far rougher."}, "notes": ["The response has local fields but no excitons, and keeps r²SCAN's own gap, which is about 2.7 eV on its k-mesh, though a mesh can miss the band edges.", "d is half of χ⁽²⁾, in Voigt's notation with x, y and z along a, b and c. Symmetry, and Kleinman's at low frequency, gives the entries that aren't listed, and all change sign in the inverted crystal.", "A powder's d is Kurtz and Perry's root mean square over orientations, which ignores phase matching. The largest d is a size, without its sign.", "Miller's ratio is the powder's d over the cube of the mean linear susceptibility.", "The values leave out spin–orbit coupling.", "The remaining notes are on the crystal's structure and ground state.", "The gap in r²SCAN is typically 20 to 30% too narrow, by our tests."], "values": {"powder_d_pm_per_V": 0.56, "largest_d_with_pump_and_harmonic_polarised_alike_pm_per_V": 0.68, "light_polarised_for_that_d": "along c", "d_pm_per_V": {"d33": -0.68, "d31": 0.59}, "refractive_indices_for_light_polarised": {"across c": 2.013, "along c": 2.121}, "miller_ratio_pm_per_V": 0.017}, "structure": {"cell": {"a": 4.631, "c": 9.16}, "sites": [["Sc", "2a", 0, 0, 0], ["Ge", "2a", 0, 0, 0.332], ["Sb", "2a", 0, 0, 0.6668], ["O", "4c", 0.184, 0.184, 0.4934], ["O", "4c", 0.1955, 0.1955, 0.1784], ["O", "4c", 0.2069, 0.2069, 0.8257]], "relaxed_in": "r²SCAN", "starting_structure": "a calculated one from the Alexandria database"}, "ground_state": {"method": "r²SCAN", "program": "dft", "energy_above_hull_meV_per_atom": 48, "magnetic_order": "none"}, "notes_on_the_results": {"notes": ["The remaining notes are on the crystal's structure and ground state.", "The crystal lies 48 meV per atom above another structure of this formula, one from our own calculations in space group P321."]}, "run_times": {"this_property": ["r²SCAN DFPT Raman tensors and χ⁽²⁾ with their ground state (18 atoms, 75 k-points, further k-points of its own for the field's response): 99 s on 16 vCPUs (Intel Xeon)."]}}